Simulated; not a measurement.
{"formula": "GeO2", "space_group": "P4_12_12", "property": "Seebeck coefficient against doping and temperature", "of": {"carriers": "electrons"}, "method": {"name": "Boltzmann equation at a constant relaxation time, on HSE06's bands with spin–orbit coupling, as our own script fitted them to its levels and r²SCAN's", "program": "The DFT code and BoltzTraP2 26.3.1", "known_error": "In our only tests with gaps over 1 eV in r²SCAN, on three oxides and TiCoSb, whose gaps reach 2.2 eV, it fell short of all 14 measured coefficients, typically by a third."}, "notes": ["BoltzTraP2 interpolated the bands from 64 k-points that symmetry leaves distinct, and misses further points near the edges by about 2 meV.", "Each mass is that of one parabolic band with as many electrons and the same conductivity or Seebeck coefficient.", "The values without an axis are for grains of all orientations side by side.", "While one sign of carrier conducts, the coefficient depends on how the relaxation time changes with energy, and not on its length. The second set of values has scattering in proportion to the density of states, which in doped crystals missed measurements by more, nearly always falling short, and sometimes had the wrong sign.", "The highest power factor is sought among the dopings of 10¹⁷ to 10²¹ per cm³ that give the coefficient the carriers' own sign, and leave the Fermi level within 0.5 eV of the gap.", "Doping only moves the Fermi level in the static crystal's bands, which is crude at 10²¹ per cm³. Phonon drag and polarons are left out, and whether the crystal can be so doped or so heated isn't calculated.", "The remaining notes are on the crystal's structure and ground state.", "The gap in r²SCAN is typically 20 to 30% too narrow, by our tests."], "caution": "Some of these results are doubtful; see the notes after them.", "values": {"net_doping_per_cm3": [1e+18, 1e+19, 1e+20, 1e+21], "seebeck_coefficient_microvolt_per_K": {"300 K": [-390, -200, -62, null], "600 K": [-480, -285, -114, null], "900 K": [-533, -337, -155, null]}, "seebeck_coefficient_with_scattering_by_density_of_states_microvolt_per_K": {"300 K": [-341, -158, -40, null], "600 K": [-431, -238, -79, null], "900 K": [-483, -288, -113, null]}, "seebeck_coefficient_by_axis_microvolt_per_K": {"a": {"300 K": [-390, -200, -62, null], "600 K": [-480, -285, -114, null], "900 K": [-533, -336, -155, null]}, "c": {"300 K": [-390, -200, -63, null], "600 K": [-480, -285, -115, null], "900 K": [-534, -337, -155, null]}}, "conductivity_over_relaxation_time_1e18_per_ohm_m_s": {"300 K": [0.062, 0.62, 5.9, null], "600 K": [0.061, 0.6, 5.8, null], "900 K": [0.059, 0.59, 5.7, null]}, "conductivity_over_relaxation_time_by_axis_1e18_per_ohm_m_s": {"a": {"300 K": [0.063, 0.62, 6.0, null], "600 K": [0.061, 0.61, 5.9, null], "900 K": [0.059, 0.59, 5.8, null]}, "c": {"300 K": [0.061, 0.61, 5.8, null], "600 K": [0.059, 0.59, 5.7, null], "900 K": [0.058, 0.58, 5.6, null]}}, "fermi_level_above_the_conduction_band_bottom_eV": {"300 K": [-0.05, 0.02, 0.17, null], "600 K": [-0.16, -0.03, 0.15, null], "900 K": [-0.29, -0.1, 0.13, null]}, "conductivity_mass_in_electron_masses": {"300 K": [0.45, 0.46, 0.48, null], "600 K": [0.47, 0.47, 0.48, null], "900 K": [0.48, 0.48, 0.49, null]}, "seebeck_mass_in_electron_masses": {"300 K": [0.45, 0.45, 0.46, null], "600 K": [0.45, 0.45, 0.46, null], "900 K": [0.45, 0.45, 0.46, null]}, "highest_power_factor_over_relaxation_time_1e10_W_per_m_K2_s": {"300 K": 2.8, "600 K": 7.7, "900 K": 14}, "doping_at_that_power_factor_per_cm3": {"300 K": 3e+19, "600 K": 8e+19, "900 K": 1e+20}, "seebeck_coefficient_at_that_power_factor_microvolt_per_K": {"300 K": -129, "600 K": -131, "900 K": -134}, "gap_of_these_bands_eV": 5.45}, "structure": {"cell": {"a": 4.98, "c": 7.11}, "sites": [["Ge", "4a", 0.1742, 0.1742, 0], ["O", "8b", 0.1671, 0.7742, 0.4573]], "relaxed_in": "r²SCAN", "starting_structure": "a calculated one from the Materials Project"}, "ground_state": {"method": "r²SCAN", "program": "dft", "energy_above_hull_meV_per_atom": 72, "magnetic_order": "none"}, "notes_on_the_results": {"notes": ["The bands are r²SCAN's, corrected by a fit to HSE06's own levels at 40 k-points. Near the edges the fit misses a point that is left out of it by about 4 meV, on average.", "The bands have a gap of 5.45 eV, against a gap of 4.20 eV in r²SCAN with spin–orbit coupling.", "Within 0.3 eV of their bottom, the conduction bands have minima at Γ (one valley).", "A null Seebeck coefficient at one doping is where the Fermi level would lie over 0.5 eV beyond the gap, which wasn't calculated.", "The remaining notes are on the crystal's structure and ground state.", "The crystal lies 72 meV per atom above another structure of this formula, one from the Materials Project in space group P4_2/mnm."]}, "run_times": {"this_property": ["r²SCAN+SOC single point with band energies, 4 runs (12 atoms, 64 k-points): from 11 s (bands at 16 k-points) to 16 s (bands at 41 k-points) on 16 vCPUs (AMD EPYC), summing to 53 s.", "Gaussian-process model of a hybrid's correction to the bands, 3 runs: 1 to 2 s each on 4 vCPUs, summing to 4 s.", "HSE06+SOC single point with band energies, 2 runs (12 atoms, 32 k-points, light settings): 95 s (bands at 12 k-points) and 2.5 min (bands at 18 k-points) on 16 vCPUs (AMD EPYC).", "BoltzTraP2, band interpolation and Boltzmann transport (12 atoms, 26 bands, 64 irreducible k-points): 10 s on 4 vCPUs (Intel Xeon).", "BoltzTraP2, band interpolation and search for valleys (12 atoms, 26 bands, 64 irreducible k-points): 3 s on 4 vCPUs (Intel Xeon).", "Together these used 80 vCPU-minutes."]}}